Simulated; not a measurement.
{"formula": "SrCaGa", "space_group": "I4mm", "property": "electric field gradients and quadrupole couplings", "method": {"name": "r²SCAN", "program": "dft", "known_error": "In our tests on 74 crystals, 83 quadrupole couplings of various elements lay typically 10% from the measured ones, and within 25% four times in five, though small ones can be far off."}, "notes": ["The gradients are for atoms at rest. Vzz is the tensor's principal value of largest size. A coupling is the size of eQVzz/h, for the isotope's tabulated quadrupole moment Q (Stone, IAEA, INDC(NDS)-0833, 2021)."], "caution": "Some of these results are doubtful; see the notes after them.", "values": {"sites": {"Sr": {"Vzz_1e21_V_per_m2": -0.89, "asymmetry": 0.0, "isotope": "87Sr", "quadrupole_coupling_size_MHz": 6.54, "highest_NQR_line_MHz": 1.09}, "Ca": {"Vzz_1e21_V_per_m2": 0.78, "asymmetry": 0.0, "isotope": "43Ca", "quadrupole_coupling_size_MHz": 0.769, "highest_NQR_line_MHz": 0.165}, "Ga": {"Vzz_1e21_V_per_m2": -2.03, "asymmetry": 0.0, "Vzz_axis": "along c", "isotope": "69Ga", "quadrupole_coupling_size_MHz": 8.38, "highest_NQR_line_MHz": 4.19}}}, "structure": {"cell": {"a": 3.822, "c": 13.815}, "sites": [["Sr", "2a", 0, 0, 0], ["Ca", "2a", 0, 0, 0.2609], ["Ga", "2a", 0, 0, 0.6419]], "relaxed_in": "r²SCAN", "starting_structure": "a calculated one from the Alexandria database"}, "ground_state": {"method": "r²SCAN", "program": "dft", "energy_above_hull_meV_per_atom": 57, "magnetic_order": "none"}, "notes_on_the_results": {"notes": ["By Löwdin's projections, Ga's p orbital along the axis of Vzz holds 0.94 electrons, and the two across it 0.74 each on average. These counts move charge from anions to cations, so they compare only between sites with like neighbours, and to about 0.03 electron. In our tests an imbalance of under 0.2 electron followed the gradient poorly.", "At Sr and Ca, a coarser mesh of k-points may change the gradient by up to a quarter, or by 0.04 × 10²¹ V/m² where it is small.", "The remaining notes are on the crystal's structure and ground state.", "Another structure of this formula, one from Alexandria in space group Pnma, lies 35 meV per atom below the crystal."]}, "run_times": {"this_property": ["r²SCAN single point with electric field gradients (3 atoms, 10,800 k-points): 19 s on 16 vCPUs (AMD EPYC).", "r²SCAN single point with electric field gradients (3 atoms, 3,888 k-points): 31 s on 4 vCPUs (Intel Xeon).", "r²SCAN single point (3 atoms, 2,352 k-points): 42 s on 4 vCPUs (Intel Xeon).", "Together these used 9.9 vCPU-minutes."]}}